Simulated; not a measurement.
{"formula": "LiTa3O8", "space_group": "P2_1/c", "property": "effective masses", "method": {"name": "r²SCAN without spin–orbit coupling or phonons, as the bare bands' conductivity masses, averaged over each edge's carriers at 300 K", "program": "The DFT code and BoltzTraP2 26.3.1", "known_error": "We have no test on bands as narrow as its holes', whose masses depend strongly on the functional, and whose real carriers often hop as small polarons, while in our tests the electrons' masses of 12 semiconductors were 8% off HSE06's."}, "notes": ["A carrier's mass is the harmonic mean over directions.", "The distance to the next band is the least at one k-point, among the states within 0.1 eV of the edge.", "Spin–orbit coupling on its heavy atoms can change the masses markedly.", "Coordinates of k are in the reciprocal axes of the conventional cell.", "The remaining notes are on the crystal's structure and ground state.", "In a wide-gap oxide of Ti, V, Nb, Ta, Mo or W, the gap in r²SCAN is typically 0 to 15% below the measured edge of absorption, by our tests."], "caution": "Some of these results are doubtful; see the notes after them.", "values": {"electron_mass_mₑ": 2.7, "electron_masses_by_direction_mₑ": {"at 15° from a": 2.0, "at 15° from the normal to the ab plane": 2.5, "along b": 5.3}, "electron_density_of_states_mass_mₑ": 3.8, "effective_density_of_conduction_states_at_300_K_per_cm3": 1.8e+20, "conduction_bottom_at": "near k = (0, 0.31, 0)", "distance_to_the_next_conduction_band_eV": 0.0, "hole_mass_mₑ": 3.7, "hole_masses_by_direction_mₑ": {"at 3° from c": 2.2, "along b": 4.2, "at 3° from the normal to the bc plane": 8.8}, "hole_density_of_states_mass_mₑ": 5.4, "effective_density_of_valence_states_at_300_K_per_cm3": 3.1e+20, "valence_top_at": "zone-boundary point k = (0.5, 0, 0)", "distance_to_the_next_valence_band_eV": 0.0}, "structure": {"cell": {"a": 7.463, "b": 5.045, "c": 15.269, "beta": 107.26}, "sites": [["Li", "4e", 0.237, 0.2438, 0.0786], ["Ta", "4e", 0.0105, 0.7405, 0.1627], ["Ta", "4e", 0.2517, 0.7431, 0.4225], ["Ta", "4e", 0.498, 0.7387, 0.1666], ["O", "4e", 0.0005, 0.0634, 0.0983], ["O", "4e", 0.0854, 0.5882, 0.7844], ["O", "4e", 0.1477, 0.0652, 0.4513], ["O", "4e", 0.2345, 0.6003, 0.1545], ["O", "4e", 0.2769, 0.085, 0.8455], ["O", "4e", 0.3544, 0.6059, 0.5392], ["O", "4e", 0.4182, 0.0669, 0.2182], ["O", "4e", 0.4605, 0.5785, 0.8985]], "relaxed_in": "r²SCAN", "starting_structure": "a calculated one from the Materials Cloud three-dimensional crystals database, as copied in the data set Massive Atomic Diversity"}, "ground_state": {"method": "r²SCAN", "program": "dft", "energy_above_hull_meV_per_atom": 0, "magnetic_order": "none"}, "notes_on_the_results": {"notes": ["HSE06 puts the valence top at Γ, so the holes' masses may differ from these."]}, "run_times": {"this_property": ["r²SCAN single point with band energies, 6 runs (48 atoms, 18 k-points): from 21 s (bands at 33 k-points) to 1.9 min (bands at 320 k-points) on 16 vCPUs (AMD EPYC), summing to 7.1 min.", "BoltzTraP2, band interpolation and Boltzmann transport (48 atoms, 21 bands, 544 irreducible k-points): 33 s on 4 vCPUs (AMD EPYC).", "Together these used 1.9 vCPU-hours."]}}